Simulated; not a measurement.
{"material": "amorphous Hf₂Y₂O₇ on Si", "family": "amorphous insulators on silicon, germanium and other cubic channels", "design": {"channel": "Si", "host": "Y", "guest": "Hf", "share": 0.5, "nitrogen": 0}, "what": "one periodic stack of amorphous Hf₂Y₂O₇ and Si(001), with two interfaces", "formula": "Hf20Y20O86Si88", "method": "A stack is periodic, with two abrupt interfaces on Si(001), and has no native oxide, interlayer, hydrogen or fixed charge. The insulator has just enough extra anions to take the electrons of the faces' cut bonds. The insulator was melted and quenched between the faces by the learned potential PET-MAD, with every mass set to 25 u, under restraints that keep the channel whole, its back bonds free of anions, the anions apart and the film unpolarised. Then r²SCAN relaxed it for up to about eight steps at one k-point, with the channel's inner planes held, and lined up the two sides by the potentials at their atoms. The insulator's edges are medians over 6 cells of the glass alone, which PET-MAD quenched and r²SCAN relaxed. They are from PBE0 with 1/ε∞ of exact exchange, in one snapshot of PET-MAD's zero-point and 300 K vibrations. The channel's edges are HSE06's at r²SCAN's lattice, with the valence edge raised as spin–orbit coupling raises r²SCAN's. The code is our DFT code, but for the channel's lattice and spin–orbit shift and the glass's ε∞, which are VASP's.", "check_against_measurements": {"summary": "This method failed its check, against internal photoemission from one group on 12 channels and photoemission from seven groups on silicon. Between channels, a change in the insulator's conduction edge over the channel's valence edge was 0.68 eV off (root mean square), where 0.5 was allowed and predicting no change gives 0.70. A change of insulator was 0.69 eV off for electrons, against 0.64, and 0.87 for holes, against 0.92. Without silica, both were about twice as far off as predicting no change. Against internal photoemission, the conduction edges of insulators other than silica lay 0.5 eV too low on silicon, on average, and 0.5 eV too high on germanium. Barriers for holes were 0.7 eV too high on average, and Al₂O₃'s and HfO₂'s on silicon 0.9 to 2.3 eV too high. Nine of the alloy channels weren't compared, SiGe among them. The channel's gap, which the barrier for electrons subtracts, is unchecked, as are the density, the permittivity and the bonds.", "properties": {}}, "caveats": ["The potential feels no long-range field, and it sets where the ions near the interface end up, and so the interface's dipole. Melting eight pairs again in r²SCAN moved their mean barriers by up to 0.7 eV, and the standard errors leave that out.", "A stack has a gap if r²SCAN gives it over 0.3 eV at its one k-point. The others are averaged in, and the mean is unsound if they are the majority.", "By our own rule, a cell is partly crystallised if its cations' strongest Bragg peak is over half a perfect crystal's. Glassy ones have 0.15 to 0.4 of it, and some lie between.", "The hybrid's gaps of these glasses can miss those of real films by about 2 eV either way. Silica's is 9.9 eV against a measured 8.9 (Afanas'ev and Stesmans, 2000)."], "against_photoemission": "This very pair wasn't compared. In the check's Al₂Hf₂O₇ on Si, the insulator's conduction edge over the channel's valence edge is 0.76 eV below one group's measured value, and the barrier for holes is 1.77 eV above one group's measured value. In the check's HfO₂ on Si, the insulator's conduction edge over the channel's valence edge is 0.65 eV below the median of 3 series of measurements (whose values span 0.1 eV), and the barrier for holes is 1.12 eV above the median of 6 series of measurements (whose values span 0.6 eV). In the check's Hf₀.₇Si₀.₃O₂ on Si, the insulator's conduction edge over the channel's valence edge is 0.37 eV below the median of 2 series of measurements (whose values span 0.5 eV), and the barrier for holes is 1.20 eV above the median of 2 series of measurements (whose values span 0.6 eV). In the check's Hf₀.₉Si₀.₁O₂ on Si, the insulator's conduction edge over the channel's valence edge is 0.25 eV below one group's measured value, and the barrier for holes is 0.63 eV above one group's measured value. In the check's Y₂O₃ on Si, the insulator's conduction edge over the channel's valence edge is 0.13 eV below the median of 2 series of measurements (whose values span 0.4 eV), and the barrier for holes is 0.14 eV below the median of 2 series of measurements (whose values span 0.8 eV). This design may miss by another amount.", "this_stack": {"electron_barrier_ev": 2.11, "hole_barrier_ev": 2.958, "r2scan_gap_at_one_k_point_ev": 1.115}, "mean_of_all_stacks": {"electron_barrier_ev": 1.878, "hole_barrier_ev": 3.19, "percent_with_a_gap": 100.0}, "partly_crystallised": false, "strongest_bragg_peak_of_the_cations": 0.215, "mean_atom_of_the_channel_faces": {"bonds_to_insulator_anions": 2.0, "bonds_to_insulator_cations": 0.0, "bonds_along_the_face": 0.0, "share_with_under_four_bonds": 0.0}, "largest_force_left_ev_angstrom": 0.071, "quench_ps": 13.8, "structure_from_learned_potential": {"lattice_angstrom": [[10.88, 0.0, 0.0], [0.0, 10.88, 0.0], [0.0, 0.0, 30.379]], "sites_fractional": [["Si", 0.9715, 0.9871, 0.4536], ["Si", 0.2581, 0.2871, 0.4519], ["Si", 0.0224, 0.5203, 0.4496], ["Si", 0.2374, 0.7259, 0.4502], ["Si", 0.5172, 0.0283, 0.4498], ["Si", 0.7333, 0.2306, 0.4486], ["Si", 0.4847, 0.4763, 0.4486], ["Si", 0.761, 0.7815, 0.451], ["Si", 0.1244, 0.3829, 0.4011], ["Si", 0.3652, 0.1314, 0.4084], ["Si", 0.1208, 0.8743, 0.4095], ["Si", 0.3762, 0.6219, 0.4033], ["Si", 0.6259, 0.3717, 0.4038], ["Si", 0.8723, 0.122, 0.403], ["Si", 0.6219, 0.8828, 0.4035], ["Si", 0.8722, 0.6307, 0.4086], ["Si", 0.9994, 0.2495, 0.359], ["Si", 0.2466, 0.9995, 0.3622], ["Si", 0.9991, 0.7514, 0.3608], ["Si", 0.2523, 0.5018, 0.3567], ["Si", 0.4961, 0.2482, 0.3596], ["Si", 0.7496, 0.0003, 0.3572], ["Si", 0.5004, 0.7508, 0.3593], ["Si", 0.751, 0.5024, 0.3608], ["Si", 0.125, 0.125, 0.3134], ["Si", 0.375, 0.375, 0.3134], ["Si", 0.125, 0.625, 0.3134], ["Si", 0.375, 0.875, 0.3134], ["Si", 0.625, 0.125, 0.3134], ["Si", 0.875, 0.375, 0.3134], ["Si", 0.625, 0.625, 0.3134], ["Si", 0.875, 0.875, 0.3134], ["Si", 0.0, 0.0, 0.2686], ["Si", 0.25, 0.25, 0.2686], ["Si", 0.0, 0.5, 0.2686], ["Si", 0.25, 0.75, 0.2686], ["Si", 0.5, 0.0, 0.2686], ["Si", 0.75, 0.25, 0.2686], ["Si", 0.5, 0.5, 0.2686], ["Si", 0.75, 0.75, 0.2686], ["Si", 0.125, 0.375, 0.2238], ["Si", 0.375, 0.125, 0.2238], ["Si", 0.125, 0.875, 0.2238], ["Si", 0.375, 0.625, 0.2238], ["Si", 0.625, 0.375, 0.2238], ["Si", 0.875, 0.125, 0.2238], ["Si", 0.625, 0.875, 0.2238], ["Si", 0.875, 0.625, 0.2238], ["Si", 0.0, 0.25, 0.1791], ["Si", 0.25, 0.0, 0.1791], ["Si", 0.0, 0.75, 0.1791], ["Si", 0.25, 0.5, 0.1791], ["Si", 0.5, 0.25, 0.1791], ["Si", 0.75, 0.0, 0.1791], ["Si", 0.5, 0.75, 0.1791], ["Si", 0.75, 0.5, 0.1791], ["Si", 0.125, 0.125, 0.1343], ["Si", 0.375, 0.375, 0.1343], ["Si", 0.125, 0.625, 0.1343], ["Si", 0.375, 0.875, 0.1343], ["Si", 0.625, 0.125, 0.1343], ["Si", 0.875, 0.375, 0.1343], ["Si", 0.625, 0.625, 0.1343], ["Si", 0.875, 0.875, 0.1343], ["Si", 0.0038, 0.9946, 0.0907], ["Si", 0.2543, 0.2513, 0.0887], ["Si", 0.0042, 0.4986, 0.0865], ["Si", 0.2495, 0.7502, 0.0871], ["Si", 0.4993, 0.0029, 0.0889], ["Si", 0.7517, 0.2486, 0.0891], ["Si", 0.499, 0.5026, 0.0909], ["Si", 0.7579, 0.7417, 0.0903], ["Si", 0.1399, 0.3798, 0.0414], ["Si", 0.3819, 0.1331, 0.0416], ["Si", 0.1205, 0.8741, 0.0415], ["Si", 0.3853, 0.6302, 0.0436], ["Si", 0.6246, 0.3802, 0.047], ["Si", 0.8839, 0.1209, 0.0468], ["Si", 0.6327, 0.8726, 0.0502], ["Si", 0.8777, 0.6206, 0.04], ["Si", 0.0289, 0.2282, 0.0036], ["Si", 0.2342, 0.0211, 0.0013], ["Si", 0.9702, 0.7738, 0.9943], ["Si", 0.2849, 0.4939, 0.9956], ["Si", 0.4924, 0.2859, 0.9969], ["Si", 0.7663, 0.9778, 0.0052], ["Si", 0.5359, 0.7397, 0.0017], ["Si", 0.726, 0.513, 0.9979], ["O", 0.9944, 0.455, 0.4963], ["O", 0.3563, 0.5537, 0.548], ["O", 0.3808, 0.0568, 0.7678], ["O", 0.8522, 0.502, 0.7525], ["O", 0.5753, 0.5349, 0.7434], ["Hf", 0.7322, 0.602, 0.6089], ["O", 0.0458, 0.8673, 0.6293], ["O", 0.5186, 0.2543, 0.5693], ["O", 0.9278, 0.924, 0.712], ["O", 0.7818, 0.2729, 0.8846], ["O", 0.081, 0.5324, 0.8129], ["Hf", 0.9306, 0.1509, 0.8596], ["O", 0.9989, 0.0551, 0.4996], ["O", 0.1088, 0.2741, 0.7493], ["Hf", 0.4018, 0.2447, 0.6322], ["O", 0.3489, 0.1151, 0.6792], ["Y", 0.978, 0.2459, 0.5229], ["Hf", 0.4912, 0.4065, 0.7858], ["Y", 0.4961, 0.7321, 0.5197], ["O", 0.8256, 0.0116, 0.8379], ["Hf", 0.5241, 0.4425, 0.5595], ["O", 0.803, 0.2778, 0.4914], ["O", 0.7009, 0.7452, 0.7544], ["O", 0.5479, 0.0633, 0.8641], ["O", 0.8949, 0.5307, 0.8782], ["O", 0.2525, 0.4763, 0.868], ["O", 0.6976, 0.4267, 0.5902], ["O", 0.5569, 0.6262, 0.5808], ["Hf", 0.779, 0.2193, 0.9475], ["Y", 0.8808, 0.871, 0.8906], ["O", 0.0109, 0.7453, 0.8555], ["O", 0.2364, 0.3258, 0.6534], ["Y", 0.249, 0.9671, 0.6349], ["Hf", 0.0087, 0.6891, 0.6296], ["O", 0.2089, 0.7438, 0.7758], ["O", 0.4248, 0.4369, 0.6155], ["Y", 0.4948, 0.0373, 0.9314], ["O", 0.1, 0.9615, 0.7776], ["O", 0.8645, 0.702, 0.5806], ["Hf", 0.0737, 0.8111, 0.7308], ["O", 0.6386, 0.6886, 0.6599], ["O", 0.5461, 0.5237, 0.495], ["O", 0.5272, 0.805, 0.8607], ["Y", 0.0908, 0.5933, 0.8988], ["Y", 0.1825, 0.4691, 0.7035], ["O", 0.6853, 0.0484, 0.9674], ["O", 0.366, 0.3009, 0.82], ["O", 0.3028, 0.4728, 0.7641], ["O", 0.1813, 0.2817, 0.4974], ["O", 0.2954, 0.9672, 0.8523], ["Y", 0.4254, 0.6823, 0.9038], ["Hf", 0.5183, 0.0603, 0.5585], ["Hf", 0.4615, 0.9592, 0.8165], ["Hf", 0.6004, 0.6989, 0.8119], ["O", 0.2307, 0.8931, 0.7022], ["Y", 0.389, 0.7701, 0.7154], ["O", 0.0077, 0.7337, 0.9452], ["O", 0.6259, 0.0103, 0.7791], ["O", 0.7521, 0.4335, 0.9532], ["Hf", 0.2683, 0.6005, 0.8132], ["O", 0.5292, 0.9049, 0.6964], ["O", 0.5849, 0.2644, 0.7618], ["Hf", 0.8981, 0.6131, 0.8153], ["O", 0.0946, 0.0973, 0.6625], ["O", 0.8706, 0.23, 0.8019], ["O", 0.2445, 0.5695, 0.9522], ["Hf", 0.0645, 0.27, 0.6334], ["O", 0.6216, 0.1335, 0.4611], ["O", 0.7776, 0.9186, 0.6258], ["O", 0.0787, 0.661, 0.6907], ["Hf", 0.1481, 0.8651, 0.8322], ["Y", 0.669, 0.177, 0.8205], ["Y", 0.7814, 0.9006, 0.5497], ["O", 0.0957, 0.2289, 0.8668], ["O", 0.8517, 0.5935, 0.6591], ["Y", 0.4175, 0.3611, 0.8886], ["O", 0.4611, 0.7967, 0.7808], ["Y", 0.1718, 0.3408, 0.8145], ["O", 0.0008, 0.3833, 0.6763], ["O", 0.4541, 0.5746, 0.825], ["O", 0.9432, 0.2892, 0.9663], ["Y", 0.8091, 0.9062, 0.7765], ["O", 0.479, 0.9768, 0.4984], ["O", 0.3926, 0.8002, 0.6274], ["O", 0.8661, 0.8822, 0.4703], ["O", 0.1293, 0.1257, 0.9815], ["O", 0.7023, 0.0834, 0.5543], ["O", 0.374, 0.3814, 0.4647], ["O", 0.161, 0.6148, 0.6006], ["O", 0.5631, 0.0529, 0.6254], ["Y", 0.2089, 0.0924, 0.7338], ["O", 0.5868, 0.3549, 0.8451], ["Y", 0.7091, 0.2138, 0.6162], ["O", 0.0768, 0.3532, 0.5755], ["Hf", 0.9178, 0.0165, 0.6554], ["O", 0.7749, 0.7703, 0.8361], ["O", 0.248, 0.7203, 0.8661], ["Y", 0.5304, 0.1043, 0.7172], ["O", 0.3268, 0.5977, 0.6794], ["O", 0.3886, 0.3874, 0.9788], ["O", 0.8242, 0.1597, 0.6836], ["O", 0.3653, 0.1854, 0.9154], ["O", 0.3445, 0.0948, 0.5894], ["Hf", 0.5905, 0.8683, 0.6374], ["Hf", 0.3528, 0.6161, 0.6156], ["O", 0.137, 0.6164, 0.4679], ["Y", 0.2013, 0.0892, 0.904], ["O", 0.2954, 0.9712, 0.956], ["Hf", 0.7136, 0.4598, 0.8829], ["O", 0.3162, 0.7689, 0.4916], ["O", 0.692, 0.7582, 0.4979], ["O", 0.4927, 0.8086, 0.9568], ["O", 0.7137, 0.5497, 0.8246], ["O", 0.5805, 0.8715, 0.5677], ["O", 0.5575, 0.2601, 0.6651], ["O", 0.5515, 0.5261, 0.9059], ["O", 0.8592, 0.8766, 0.9809], ["O", 0.6346, 0.6307, 0.9879], ["Hf", 0.7276, 0.602, 0.7177], ["O", 0.5763, 0.2453, 0.954], ["Y", 0.9032, 0.3043, 0.7354], ["Y", 0.17, 0.4872, 0.5358], ["O", 0.8793, 0.0855, 0.9203], ["O", 0.947, 0.7462, 0.7713], ["O", 0.9221, 0.1659, 0.6016], ["O", 0.0479, 0.9816, 0.8715]]}, "structure_after_r2scan": {"lattice_angstrom": [[10.88, 0.0, 0.0], [0.0, 10.88, 0.0], [0.0, 0.0, 30.379]], "sites_fractional": [["Si", 0.9704, 0.9851, 0.4518], ["Si", 0.2567, 0.2861, 0.45], ["Si", 0.0207, 0.5198, 0.4478], ["Si", 0.2354, 0.7248, 0.4493], ["Si", 0.5165, 0.0275, 0.4474], ["Si", 0.7319, 0.2287, 0.4472], ["Si", 0.483, 0.4744, 0.4472], ["Si", 0.7587, 0.7816, 0.4491], ["Si", 0.1232, 0.3828, 0.4001], ["Si", 0.3635, 0.1302, 0.4074], ["Si", 0.1198, 0.8732, 0.4091], ["Si", 0.3759, 0.6226, 0.4032], ["Si", 0.6256, 0.3718, 0.4032], ["Si", 0.8721, 0.1213, 0.4023], ["Si", 0.6212, 0.8827, 0.4021], ["Si", 0.8702, 0.6305, 0.408], ["Si", 0.999, 0.2488, 0.3584], ["Si", 0.2457, 0.9982, 0.3613], ["Si", 0.9985, 0.7507, 0.3603], ["Si", 0.2524, 0.5017, 0.3564], ["Si", 0.4956, 0.2478, 0.3592], ["Si", 0.7497, 0.0002, 0.3565], ["Si", 0.4999, 0.75, 0.3586], ["Si", 0.7503, 0.5017, 0.36], ["Si", 0.125, 0.125, 0.3134], ["Si", 0.375, 0.375, 0.3134], ["Si", 0.125, 0.625, 0.3134], ["Si", 0.375, 0.875, 0.3134], ["Si", 0.625, 0.125, 0.3134], ["Si", 0.875, 0.375, 0.3134], ["Si", 0.625, 0.625, 0.3134], ["Si", 0.875, 0.875, 0.3134], ["Si", 0.0, 0.0, 0.2686], ["Si", 0.25, 0.25, 0.2686], ["Si", 0.0, 0.5, 0.2686], ["Si", 0.25, 0.75, 0.2686], ["Si", 0.5, 0.0, 0.2686], ["Si", 0.75, 0.25, 0.2686], ["Si", 0.5, 0.5, 0.2686], ["Si", 0.75, 0.75, 0.2686], ["Si", 0.125, 0.375, 0.2238], ["Si", 0.375, 0.125, 0.2238], ["Si", 0.125, 0.875, 0.2238], ["Si", 0.375, 0.625, 0.2238], ["Si", 0.625, 0.375, 0.2238], ["Si", 0.875, 0.125, 0.2238], ["Si", 0.625, 0.875, 0.2238], ["Si", 0.875, 0.625, 0.2238], ["Si", 0.0, 0.25, 0.1791], ["Si", 0.25, 0.0, 0.1791], ["Si", 0.0, 0.75, 0.1791], ["Si", 0.25, 0.5, 0.1791], ["Si", 0.5, 0.25, 0.1791], ["Si", 0.75, 0.0, 0.1791], ["Si", 0.5, 0.75, 0.1791], ["Si", 0.75, 0.5, 0.1791], ["Si", 0.125, 0.125, 0.1343], ["Si", 0.375, 0.375, 0.1343], ["Si", 0.125, 0.625, 0.1343], ["Si", 0.375, 0.875, 0.1343], ["Si", 0.625, 0.125, 0.1343], ["Si", 0.875, 0.375, 0.1343], ["Si", 0.625, 0.625, 0.1343], ["Si", 0.875, 0.875, 0.1343], ["Si", 0.0031, 0.9939, 0.0903], ["Si", 0.2533, 0.2518, 0.0883], ["Si", 0.0038, 0.4982, 0.0864], ["Si", 0.2492, 0.7498, 0.0869], ["Si", 0.499, 0.0025, 0.0888], ["Si", 0.7513, 0.2483, 0.0889], ["Si", 0.4984, 0.5028, 0.0905], ["Si", 0.7568, 0.7414, 0.09], ["Si", 0.1374, 0.379, 0.0405], ["Si", 0.3802, 0.1311, 0.0412], ["Si", 0.1188, 0.8721, 0.0407], ["Si", 0.3833, 0.6291, 0.0427], ["Si", 0.6236, 0.3787, 0.0466], ["Si", 0.8805, 0.1191, 0.0461], ["Si", 0.6297, 0.871, 0.0496], ["Si", 0.8754, 0.6183, 0.0396], ["Si", 0.0257, 0.2263, 0.0029], ["Si", 0.2314, 0.0202, 0.0007], ["Si", 0.968, 0.7705, 0.994], ["Si", 0.2845, 0.4914, 0.9946], ["Si", 0.4902, 0.2831, 0.9971], ["Si", 0.7638, 0.9749, 0.0042], ["Si", 0.5346, 0.7375, 0.0005], ["Si", 0.7227, 0.511, 0.997], ["O", 0.9918, 0.452, 0.4941], ["O", 0.3515, 0.5517, 0.5458], ["O", 0.3735, 0.0498, 0.7656], ["O", 0.8454, 0.4977, 0.7512], ["O", 0.5683, 0.5274, 0.7418], ["Hf", 0.7253, 0.5931, 0.6075], ["O", 0.0365, 0.8588, 0.6273], ["O", 0.5123, 0.2468, 0.5673], ["O", 0.9199, 0.9171, 0.7104], ["O", 0.7757, 0.2661, 0.8836], ["O", 0.0739, 0.5275, 0.8108], ["Hf", 0.9234, 0.1445, 0.8582], ["O", 0.0025, 0.0538, 0.4973], ["O", 0.1018, 0.27, 0.7473], ["Hf", 0.3951, 0.2351, 0.6298], ["O", 0.3421, 0.1063, 0.6767], ["Y", 0.9765, 0.2426, 0.5204], ["Hf", 0.4836, 0.3994, 0.7851], ["Y", 0.4908, 0.7243, 0.5179], ["O", 0.8179, 0.0051, 0.8371], ["Hf", 0.518, 0.4352, 0.5579], ["O", 0.7999, 0.2744, 0.4907], ["O", 0.697, 0.7365, 0.7533], ["O", 0.5392, 0.0565, 0.8627], ["O", 0.8881, 0.5257, 0.8766], ["O", 0.2438, 0.4696, 0.8658], ["O", 0.6893, 0.4175, 0.5896], ["O", 0.5506, 0.6179, 0.58], ["Hf", 0.7764, 0.2134, 0.9467], ["Y", 0.8753, 0.8645, 0.8897], ["O", 0.004, 0.7396, 0.8547], ["O", 0.2294, 0.316, 0.6525], ["Y", 0.2405, 0.9593, 0.6322], ["Hf", 0.0011, 0.6809, 0.6275], ["O", 0.2026, 0.7363, 0.773], ["O", 0.4119, 0.4273, 0.612], ["Y", 0.4886, 0.036, 0.931], ["O", 0.0951, 0.9562, 0.7751], ["O", 0.8551, 0.6958, 0.5795], ["Hf", 0.0661, 0.8051, 0.7284], ["O", 0.6328, 0.683, 0.6583], ["O", 0.5439, 0.5188, 0.4943], ["O", 0.5195, 0.7984, 0.8588], ["Y", 0.0848, 0.5886, 0.8974], ["Y", 0.1749, 0.4612, 0.7017], ["O", 0.6833, 0.0421, 0.9655], ["O", 0.3589, 0.2942, 0.8191], ["O", 0.2958, 0.4641, 0.7626], ["O", 0.181, 0.2802, 0.4961], ["O", 0.2873, 0.9597, 0.8501], ["Y", 0.4183, 0.6786, 0.9031], ["Hf", 0.5104, 0.0532, 0.5561], ["Hf", 0.4543, 0.9525, 0.8148], ["Hf", 0.5933, 0.6918, 0.8107], ["O", 0.2222, 0.8868, 0.6997], ["Y", 0.3803, 0.7637, 0.7133], ["O", 0.0046, 0.7281, 0.9448], ["O", 0.6187, 0.0031, 0.7779], ["O", 0.7469, 0.4302, 0.9522], ["Hf", 0.2612, 0.5942, 0.8111], ["O", 0.5217, 0.8976, 0.6947], ["O", 0.5755, 0.2569, 0.7607], ["Hf", 0.8909, 0.6071, 0.8138], ["O", 0.0878, 0.0897, 0.6604], ["O", 0.8625, 0.223, 0.8001], ["O", 0.2453, 0.563, 0.9499], ["Hf", 0.0579, 0.2629, 0.6314], ["O", 0.6196, 0.1325, 0.4596], ["O", 0.7686, 0.9142, 0.6242], ["O", 0.0696, 0.6541, 0.6888], ["Hf", 0.14, 0.8583, 0.8297], ["Y", 0.6614, 0.1697, 0.8196], ["Y", 0.7733, 0.8934, 0.5478], ["O", 0.0896, 0.2201, 0.8642], ["O", 0.8443, 0.5838, 0.6575], ["Y", 0.4087, 0.3574, 0.8875], ["O", 0.4551, 0.7896, 0.7787], ["Y", 0.1648, 0.3348, 0.813], ["O", 0.9936, 0.3756, 0.6742], ["O", 0.4466, 0.5672, 0.8235], ["O", 0.9404, 0.2852, 0.9649], ["Y", 0.8024, 0.8997, 0.7752], ["O", 0.4755, 0.9744, 0.4955], ["O", 0.3856, 0.7931, 0.6258], ["O", 0.863, 0.8823, 0.469], ["O", 0.1265, 0.1243, 0.9809], ["O", 0.6945, 0.0759, 0.5525], ["O", 0.3732, 0.3789, 0.4633], ["O", 0.154, 0.6086, 0.5988], ["O", 0.5531, 0.0461, 0.6233], ["Y", 0.2018, 0.0866, 0.7311], ["O", 0.5796, 0.3487, 0.8443], ["Y", 0.7016, 0.2058, 0.6138], ["O", 0.0721, 0.3478, 0.574], ["Hf", 0.9099, 0.0106, 0.6535], ["O", 0.7677, 0.7637, 0.8351], ["O", 0.2412, 0.7141, 0.8635], ["Y", 0.5234, 0.0969, 0.7155], ["O", 0.3187, 0.5904, 0.6772], ["O", 0.3869, 0.3839, 0.9782], ["O", 0.8149, 0.1513, 0.6828], ["O", 0.3574, 0.1814, 0.9136], ["O", 0.336, 0.087, 0.5868], ["Hf", 0.5818, 0.8622, 0.6355], ["Hf", 0.3456, 0.6094, 0.6134], ["O", 0.1351, 0.6146, 0.4664], ["Y", 0.1948, 0.0819, 0.9024], ["O", 0.2912, 0.9692, 0.9552], ["Hf", 0.707, 0.4537, 0.8818], ["O", 0.3107, 0.7681, 0.4917], ["O", 0.6871, 0.7562, 0.4956], ["O", 0.49, 0.8054, 0.9555], ["O", 0.7063, 0.5423, 0.8231], ["O", 0.5714, 0.8645, 0.5657], ["O", 0.5493, 0.2529, 0.663], ["O", 0.5458, 0.5234, 0.9043], ["O", 0.8567, 0.873, 0.9802], ["O", 0.634, 0.63, 0.9859], ["Hf", 0.7183, 0.5953, 0.7157], ["O", 0.5707, 0.2387, 0.9538], ["Y", 0.8951, 0.2989, 0.734], ["Y", 0.1659, 0.4815, 0.5335], ["O", 0.8779, 0.0809, 0.9195], ["O", 0.9446, 0.744, 0.7717], ["O", 0.9147, 0.1581, 0.6008], ["O", 0.0411, 0.9751, 0.869]]}, "definitions": "The barrier for holes is the channel's valence edge less the insulator's, and that for electrons is the insulator's conduction edge less the channel's. By our own rule, the glass's valence edge passes over one filled level for every 20 anions, which in oxides usually puts it 0.2 to 0.7 eV under the highest, and with nitrogen can put it further. Its conduction edge passes over up to as many empty levels that are spread over fewer than ten atoms.", "run_times": ["r²SCAN and HSE06 on the channel's crystal in our DFT code (8 atoms): 26 s on 16 vCPUs (Intel Xeon).", "melt, quench and vibrations of the glass with PET-MAD, 6 runs (99 atoms): 831 to 927 s each on 4 vCPUs (Intel Xeon).", "r²SCAN relaxation of the glass in our DFT code, 6 runs (99 atoms): 112 to 301 s each on 16 vCPUs (AMD EPYC, Intel Xeon).", "levels of the glass in our DFT code, once with HSE06 and twice with dielectric-dependent PBE0, 6 runs (99 atoms): 342 to 863 s each on 16 vCPUs (AMD EPYC, Intel Xeon).", "melt and quench of the insulator on the channel with PET-MAD, 10 runs (214 atoms): 691 to 1,792 s each on 16 vCPUs (AMD EPYC, Intel Xeon).", "r²SCAN relaxation of the stack in our DFT code, 10 runs (214 atoms): 121 to 321 s each on 16 vCPUs (AMD EPYC, Intel Xeon)."]}